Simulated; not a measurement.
{"formula": "GaTe", "space_group": "P6_3/mmc", "property": "point defect", "of": {"defect": "interstitial H"}, "method": {"name": "r²SCAN+rVV10 supercell at one k-point, searched from several starting structures in PBEsol, corrected for its size, and set against HSE06's band edges", "program": "VASP 6.6.1, with our DFT code for the band edges and the permittivity, and pydefect 0.10.1 for the correction", "known_error": "Hydrogen's levels were 0.07 eV from measured ones on average in eight semiconductors; formation energies were 0.5 eV off for Schottky and Frenkel pairs, nearly all in halides, and a like calculation of neutral oxygen vacancies was 0.8 eV off."}, "notes": ["Charges from +1 to −1 were calculated, in a supercell of 56 atoms whose images lie 10.8 Å apart. There, at one mean-value k-point, away from Γ, VASP relaxed 13 defect structures with PBEsol, and then, with r²SCAN+rVV10, the best at each charge that the defect held. A relaxation stops, often at its first step in the second functional, once it is predicted to gain under 4 meV more in the first or 8 meV in the second, and that gain is counted. One that runs out of steps may have up to 50 meV left. The size correction (after Kumagai and Oba) uses a static permittivity of 7.1 to 11.5 by axis.", "H₂ is taken as no richer than at 1000 K and 1 bar, and all else is at 0 K.", "Only the nearest neighbours are listed, so longer bonds may be left out.", "The remaining notes are on the crystal's structure and ground state.", "Without spin–orbit coupling, a narrow gap in r²SCAN+rVV10 of a compound of Sb, Te, Hg or Tl can be too wide as well as too narrow."], "structure": {"cell": {"a": 4.068, "c": 16.986}, "sites": [["Ga", "4f", "1/3", "2/3", 0.1786], ["Te", "4f", "1/3", "2/3", 0.6044]], "relaxed_in": "r²SCAN+rVV10", "starting_structure": "a calculated one from the Materials Project"}, "values": {"host_band_gap_eV": 0.89, "stable_charges": [1, -1], "transition_levels": [{"charges": "+1/-1", "above_valence_band_eV": 0.26, "below_conduction_band_eV": 0.64}], "formation_energy_with_fermi_level_at_valence_band_top_eV": {"+1": 1.52, "-1": 2.04}, "formation_energy_with_fermi_level_in_mid_gap_eV": 1.59, "growth_for_these_energies": {"favours_the_defect": "most", "chemical_potentials_from_elements_at_0_K_eV": {"H": -0.71}, "in_equilibrium_with": ["H₂ gas at 1000 K and 1 bar"]}}, "ground_state": {"method": "r²SCAN+rVV10", "program": "our DFT code", "energy_above_hull_meV_per_atom": 0, "magnetic_order": "none"}, "notes_on_the_results": {"notes": ["Aligned by the mean electrostatic potential, HSE06's valence-band top lies 0.16 eV below r²SCAN+rVV10's, and its conduction-band bottom 0.25 eV above r²SCAN+rVV10's, whose gap is 0.48 eV with the supercell's settings. These values leave out spin–orbit coupling, which narrows the ground state's gap by 0.09 eV. Unless it is said below, a deep level stays put while those edges move, so its depth changes by that edge's shift.", "The level (+1/−1) takes more than one electron at once (negative U), and there the charge 0 lies 0.22 eV higher by a hydrogen-like estimate.", "At a charge of +1, it has 2 Ga at 1.67 Å. At a charge of −1, it has 1 Ga at 1.62 Å, and one Ga atom has moved 0.9 Å towards it."]}, "run_times": {"this_property": ["Our DFT code, r²SCAN single point, 2 runs (8 atoms): 8 s (72 k-points) and 10 s (243 k-points) on 4 vCPUs (AMD EPYC).", "Our DFT code, r²SCAN single point with band energies, 4 runs (8 atoms): from 7 s (98 k-points, bands at 4 k-points) to 18 s (128 k-points, bands at 79 k-points) on 4 vCPUs (AMD EPYC), summing to 44 s.", "Our DFT code, HSE06 single point with band energies (8 atoms, 98 k-points, bands at 1 k-point): 41 s on 16 vCPUs (AMD EPYC).", "Our DFT code, r²SCAN DFPT Γ-point phonons, permittivity and Born charges with their ground state (8 atoms, 128 k-points, 432-point k-mesh for the density and further k-points of its own for the field's response): 47 s on 16 vCPUs (AMD EPYC).", "pydefect, finite-size charge corrections, 13 runs: 2 to 3 s each on 4 vCPUs (Intel Xeon), summing to 31 s.", "Its runs, timed or not, include those on the perfect crystal, and any on an element, but not those behind its hull of competing phases."]}}